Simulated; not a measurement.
{"formula": "Ca2Ag3ZnAl4", "space_group": "P-4m2", "property": "plasma frequency and Fermi velocity", "method": {"name": "r²SCAN", "program": "The DFT code and BoltzTraP2 26.3.1", "known_error": "In our tests on 28 metals, its plasma frequencies missed the measured ones by 13% in the median and were mostly too high, most of all in the magnets Fe and FeSn, at 1.7 and 2.6 times the measured."}, "notes": ["BoltzTraP2 interpolated the bands from 1632 irreducible k-points. The sums over the Fermi surface are at 300 K, without spin–orbit coupling. The plasma frequency is Drude's, unscreened. All electrons are taken to have one mean free path λ, which isn't calculated. Correlations that make electrons heavier are left out."], "values": {"plasma_frequency_eV": 6.12, "rms_fermi_velocity_1e5_m_per_s": 8.28, "resistivity_times_mean_free_path_1e-16_ohm_m2": 11.2, "lowest_plasma_frequency_eV": 5.71, "highest_plasma_frequency_eV": 6.32, "resistivity_times_mean_free_path_along_best_axis_1e-16_ohm_m2": 10.2, "resistivity_times_mean_free_path_along_worst_axis_1e-16_ohm_m2": 14.1}, "structure": {"cell": {"a": 4.287, "c": 11.069}, "sites": [["Ca", "2g", 0, 0.5, 0.2467], ["Ag", "1a", 0, 0, 0], ["Ag", "2g", 0, 0.5, 0.6379], ["Zn", "1b", 0.5, 0.5, 0], ["Al", "1c", 0.5, 0.5, 0.5], ["Al", "1d", 0, 0, 0.5], ["Al", "2g", 0, 0.5, 0.869]], "relaxed_in": "r²SCAN", "starting_structure": "a calculated one from the Alexandria database"}, "ground_state": {"method": "r²SCAN", "program": "dft", "energy_above_hull_meV_per_atom": 56, "magnetic_order": "none"}, "notes_on_the_results": {"notes": ["The plasma frequency is 6.32 eV in the ab plane and 5.71 along c, with a root mean square of 6.12. On their own k-mesh, these sums have 0.43 states per eV and atom at the Fermi level.", "The resistivity times λ is 10.2 × 10⁻¹⁶ Ω m² in the ab plane and 14.1 along c, with a harmonic mean of 11.2."]}, "run_times": {"this_property": ["r²SCAN single point with band energies (10 atoms, 256 k-points, bands at 50 k-points): 23 s on 4 vCPUs (AMD EPYC).", "r²SCAN single point with band energies, 9 runs (10 atoms, 256 k-points): from 11 s (bands at 105 k-points) to 26 s (bands at 816 k-points) on 16 vCPUs (AMD EPYC), summing to 2.7 min.", "BoltzTraP2, band interpolation and Boltzmann transport, 5 runs (10 atoms): from 9 s (8 bands, 105 irreducible k-points) to 35 s (8 bands, 1,632 irreducible k-points) on 4 vCPUs (AMD EPYC), summing to 98 s.", "Together these used 52 vCPU-minutes."]}}